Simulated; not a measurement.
{"formula": "CdZn3O4", "space_group": "Pmn2_1", "property": "lattice thermal conductivity", "of": {"temperature_K": 600}, "method": {"name": "the phonons' Boltzmann equation with three-phonon, four-phonon and isotope scattering, and wave-like tunnelling between branches, on forces from r²SCAN", "program": "The DFT code, phono3py 4.13 and FourPhonon 1.3, with our own scripts for the force constants", "known_error": "In our tests near 300 K, some in PBEsol, crystals that were too anharmonic for this method or had imaginary modes came out at 0.3 to 4 times the measured value."}, "notes": ["Cd and Zn are ordered here on sites with like surroundings, over which a real sample may mix them at random. The conductivity is the ordered model's. Scattering by disorder is left out, so the disordered alloy's may be several times lower, above all where it mixes unlike masses.", "An element's sites are numbered in the order in which the structure lists them.", "Wavevectors q are in the reciprocal axes of the conventional cell.", "The remaining notes are on the crystal's structure and ground state.", "The gap of an oxide of Zn, Cd, In or tetravalent Sn in r²SCAN is often half the real one."], "caution": "Some of these results are doubtful; see the notes after them.", "values": {"conductivity_W_per_m_K": null}, "structure": {"cell": {"a": 6.657, "b": 5.757, "c": 5.338}, "sites": [["Cd", "2a", 0, 0.1637, 0], ["Zn", "2a", 0, 0.8226, 0.4986], ["Zn", "4b", 0.2486, 0.3361, 0.5005], ["O", "2a", 0, 0.1585, 0.583], ["O", "2a", 0, 0.8025, 0.129], ["O", "4b", 0.2325, 0.6545, 0.6319]], "relaxed_in": "r²SCAN", "starting_structure": "a calculated one from the Alexandria database"}, "ground_state": {"method": "r²SCAN", "program": "dft", "energy_above_hull_meV_per_atom": 25, "magnetic_order": "none"}, "notes_on_the_results": {"notes": ["The conductivity isn't settled, since in displacements as large as thermal motion's at 600 K the cubic forces are 31.7% of the harmonic ones, and we trust force constants of the lattice at rest only up to 30%. Its phonons' widths are on average 2.5% of their frequencies. The fitted force constants give no imaginary phonon.", "The solution itself came to 5.47 W/(m K), as a mean over directions. That and the figures below may be far off, and count as no values. In our tests, crystals that were too anharmonic mostly came out at 0.4 to 0.9 times their measured conductivities, but CuI at 4 times. The force constants were fitted to the forces in 86 randomly displaced supercells, with Born charges found by perturbation theory with r²SCAN.", "By direction, the solution came to 5.52 W/(m K) along a, 4.62 along b and 6.27 along c.", "The heat capacity is 3.06 MJ/(m³ K). In displacements as large as classical thermal motion's, the cubic forces are 32% of the harmonic ones. The strongest bonds set that figure, which says little of a loosely held atom. Over all the modes, most of which carry little heat, the phonons' widths are on average 2.5% of their frequencies. Four-phonon collisions make 20% of the scattering of those that carry the heat.", "Half of the heat is carried by phonons below 56 cm⁻¹, and nine tenths below 166, in a spectrum that reaches 557 and whose widest gap runs from 248 to 350. Half is carried by free paths of over 27 nm, in modes that hold 1.0% of the heat capacity. Half is carried by phonons that are faster than 2.2 km/s, and half by those that live longer than 12 ps. These medians follow whichever modes still carry the heat, so more scattering can raise them.", "By frequency, 27% of the heat is carried below 40 cm⁻¹, and from there, in steps of 20 cm⁻¹, the shares are 29, 9, 6, 6, 7, 5, 3 and 3%, with 4% above 200. By branch, counted from the lowest at each wavevector, the first 6 carry 18, 22, 22, 2, 2 and 3%, and the other 42 together 31%.", "These are the 8 modes with the largest shares of the heat on this mesh of 441 wavevectors, each with its number of equivalent wavevectors, its frequency, speed and lifetime, and their joint share: branch 3 at q = (0, 0, 1/9), ×2, 42 cm⁻¹, 5.9 km/s, 36 ps, 3.8%; branch 3 at q = (1/7, 0, 0), ×2, 39 cm⁻¹, 5.3 km/s, 38 ps, 3.3%; branch 3 at q = (1/7, 0, 1/9), ×4, 53 cm⁻¹, 5.1 km/s, 21 ps, 3.1%; branch 3 at q = (0, 1/7, 1/9), ×4, 57 cm⁻¹, 5.0 km/s, 20 ps, 2.9%; branch 3 at q = (0, 1/7, 0), ×2, 44 cm⁻¹, 5.2 km/s, 27 ps, 2.8%; branch 3 at q = (1/7, 1/7, 0), ×4, 58 cm⁻¹, 4.7 km/s, 19 ps, 2.5%; branch 2 at q = (1/7, 0, 1/9), ×4, 27 cm⁻¹, 3.1 km/s, 38 ps, 2.0%; branch 2 at q = (0, 1/7, 1/9), ×4, 28 cm⁻¹, 3.3 km/s, 27 ps, 1.8%. The modes nearest Γ also stand for the longer waves that the mesh misses, so their shares, and those of the lowest frequencies, depend on the mesh. The four-phonon rates are sampled at random, so the lifetime and share of a mode that is scattered mostly that way can be far off.", "It would be 25% higher without four-phonon scattering, 2% higher with one isotope of each element, and 1% lower by relaxation times, which treat every collision as resisting the flow. Tunnelling between modes gives 6% of it, or 0.35 W/(m K), which is left out of the shares of the heat above. Our own correction for the longest sound waves, which phono3py's mesh samples poorly, gives 13% of the conductivity. In grains of 100 nm, whose walls scatter every phonon, it is 3.91 W/(m K), or 71% as much. That includes 0.35 W/(m K) of tunnelling, which was calculated again with the walls' scattering added to the modes' widths. Of the heat in those grains, tunnelling aside, half is carried below 72 cm⁻¹ and nine tenths below 182, and the lowest three branches carry 48%. With tunnelling, the conductivity within such a grain is 3.89 W/(m K) along a, 3.31 along b and 4.53 along c. Tunnelling isn't calculated again for the mean values without four-phonon scattering and with one isotope of each element, but is held at 0.35 W/(m K).", "By the fitted force constants, the lowest optical mode at Γ is 67 cm⁻¹, moving the atoms mostly along a, with 65% of its kinetic energy on Cd, 24% on Zn (21% on Zn1) and 11% on O (11% on O3); and the lowest mode of the waves that double the cell, at q = (0, 1/2, 0), is 44 cm⁻¹, moving the atoms mostly along a, with 46% of its kinetic energy on Cd, 40% on Zn (30% on Zn2 and 10% on Zn1) and 14% on O. A mode can be low because its atoms are heavy, so these shares needn't show which atom is held most loosely.", "A separate calculation of its harmonic spectrum, by frozen waves, found no imaginary mode at its own wavevectors.", "The remaining notes are on the crystal's structure and ground state.", "Learned potentials relaxed some other structures of this formula and put them higher, and DFT didn't calculate them, so one may still be lower."]}, "run_times": {"this_property": ["Drawing of randomly displaced supercells: 2 s on 4 vCPUs (AMD EPYC).", "r²SCAN single point, 88 runs: from 9 s (48 atoms, 12 k-points) to 47 s (80 atoms, 18 k-points) on 16 vCPUs (AMD EPYC), summing to 26 min.", "r²SCAN single point, 2 runs (48 atoms, 9 k-points): 22 to 24 s each on 4 vCPUs (AMD EPYC).", "r²SCAN DFPT permittivity and Born charges with their ground state (16 atoms, 200 k-points, 990-point k-mesh for the density and further k-points of its own for the field's response): 5.7 min on 16 vCPUs (AMD EPYC).", "phono3py and FourPhonon, phonon Boltzmann transport with three-phonon scattering and randomly sampled four-phonon processes, after a fit of force constants to given forces (16 atoms, 441 three-phonon q-points): 3.6 min on 16 vCPUs (AMD EPYC).", "Together these used 9.4 vCPU-hours."]}}